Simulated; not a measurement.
{"reaction": "GaHMe2 → GaHMe + Me", "what": "Loss of Me from hydridodimethylgallium as a radical, in the gas", "ligands": {"Me": "methyl"}, "about": "Each species is calculated as one uncharged molecule in vacuum, in its lowest form found, whatever its form in a real solid, liquid or vapour. Molecules are chosen to fill series, and some have never been made.", "series": ["Loss of Me from MHMe2 as a radical, in the gas", "Loss of X from GaHX2 as a radical, in the gas", "Loss of Me from GaMe2Z as a radical, in the gas", "Loss of Me from GaMeₙH₃₋ₙ as a radical, in the gas"], "method": {"program": "The DFT code, in Gaussian basis sets, with all electrons and scalar relativity (X2C).", "structures": "Shapes, conformers and spins were searched with the learned potential OrbMol-v2. The lowest few of each spin were then relaxed in PBE0-D3(BJ), which also gave the harmonic vibrations. That used x2c-TZVPPall on C and H, and the energies' basis on other atoms.", "energies": "Single points on those structures, each with a search for lower electronic states, in x2c-TZVPPall (quadruple zeta from K on) with added diffuse functions, and with no counterpoise correction. Open shells are unrestricted, and so is a singlet where that lowers it. Each species has the spin that is lowest in ωB97M-V, which is the main method. ωB97M(2) is a double hybrid.", "CCSD(T)": "On restricted Hartree–Fock orbitals, in x2c-TZVPPall, plus MP2's change on going to x2c-QZVPPall with added diffuse functions. Hf to Hg instead have cc-pwCVTZ-PP and cc-pwCVQZ-PP, with core potentials. The valence is correlated, with any shells just under it, and the rest is frozen. It isn't extrapolated to a complete basis.", "thermal_terms": "An ideal gas at 1 bar, of rigid rotors with PBE0-D3(BJ)'s unscaled harmonic vibrations. The entropy of modes under about 100 cm⁻¹ is damped by Grimme's formula. Only one conformer counts, so entropies and free energies of floppy molecules are rough. All the methods share these terms, and the spin–orbit shift.", "charges_and_bond_orders": "Intrinsic charges and spin populations come from the DFT code's own form of intrinsic atomic orbitals, and bond orders are Wiberg–Mayer indices in similar orbitals.", "spin_orbit_coupling": "Only degenerate radicals' first-order lowering is counted, from their PBE0 orbitals, or for a free atom from the DFT code's built-in PBE atom."}, "check_against_measurements": "This reaction counts as unchecked, as the check had too few cases like it. On 36 measured main-group bond enthalpies (nearly all to H, halogens or alkyls, and none of them to Ga or In), ωB97M-V is off by a mean of 10 kJ/mol (3.1%), and passes the marks that were set beforehand.", "check_of_the_search": "Of 139 random reactions that were searched again, with 2.5 times the effort and other random starts, 0 of 263 species and 2 of 32 saddles came out over 4 kJ/mol lower. The largest fall in a barrier was 41 kJ/mol (13%). The reaction enthalpies moved by a mean of 0.1 kJ/mol (0.04%). That leaves out 1 whose repeat hadn't ended.", "products_less_reactants": {"enthalpy_at_298_K_kJ_per_mol": {"ωB97M-V": 317.1, "PBE0-D3(BJ)": 307.8, "r²SCAN-D4": 293.4, "ωB97M(2)": 321.7, "CCSD(T)": 319.2}, "agreement": "The 5 values agree on its sign. They span 28 kJ/mol, or 9% of ωB97M-V's.", "its_parts_kJ_per_mol": {"ωB97M-V electronic energy": 332.2, "spin–orbit shift": 0.0, "PBE0-D3(BJ) zero-point energy": -19.8, "heating to 298 K": 4.6}, "PBE0-D3(BJ)_entropy_at_298_K_J_per_mol_K": 154, "ωB97M-V_Gibbs_energy_at_1_bar_kJ_per_mol": {"298 K": 271, "500 K": 238, "700 K": 206}, "D3(BJ)_dispersion's_part_of_PBE0's_value_kJ_per_mol": 4.1}, "the_broken_bond_in_PBE0-D3(BJ)": {"ligand": "Me", "distances_Å": {"Ga–C": 1.959}, "bond_order": 0.9, "relaxed_force_constant_N_per_m": 232, "ligand's_intrinsic_charge_e": -0.31, "ligand's_Bader_charge_e": -0.43, "electronic_energy_to_part_the_unrelaxed_fragments_kJ_per_mol": 359, "their_relaxation_afterwards_kJ_per_mol": {"the rest": -1, "the ligand": -36}}, "ceilings_on_the_rate": {"method": "A rough ceiling, as no path was searched: the equilibrium constant, times the rate at which the two products would rejoin if every collision of hard spheres 5 Å across did so, and at most kT/h. A barrier to rejoining, a change of spin or the need to line up makes the real rate lower, perhaps by powers of ten. It's the forward rate alone, in the high-pressure limit, so a small molecule at a reactor's pressure can be far slower, and a surface far faster. The rates aren't checked against measurements, and an error of 10 kJ/mol changes one 8-fold at 300 °C. The methods share their entropies, whose error can be tenfold too, and isn't in the spread.", "200 °C": {"log10_of_the_rate_per_s": {"ωB97M-V": -16.8, "PBE0-D3(BJ)": -15.8, "r²SCAN-D4": -14.2, "ωB97M(2)": -17.3, "CCSD(T)": -17.0}, "spread_across_methods_in_powers_of_ten": 3.1, "in_ωB97M-V": {"set_by": "the products' parting", "ΔH_kJ_per_mol": 317, "log10_of_the_prefactor_of_exp(−ΔH/RT)_per_s": 18.3}}, "300 °C": {"log10_of_the_rate_per_s": {"ωB97M-V": -10.6, "PBE0-D3(BJ)": -9.8, "r²SCAN-D4": -8.5, "ωB97M(2)": -11.1, "CCSD(T)": -10.8}, "spread_across_methods_in_powers_of_ten": 2.6, "in_ωB97M-V": {"set_by": "the products' parting", "ΔH_kJ_per_mol": 317, "log10_of_the_prefactor_of_exp(−ΔH/RT)_per_s": 18.2}}, "400 °C": {"log10_of_the_rate_per_s": {"ωB97M-V": -6.3, "PBE0-D3(BJ)": -5.6, "r²SCAN-D4": -4.5, "ωB97M(2)": -6.7, "CCSD(T)": -6.5}, "spread_across_methods_in_powers_of_ten": 2.2, "in_ωB97M-V": {"set_by": "the products' parting", "ΔH_kJ_per_mol": 316, "log10_of_the_prefactor_of_exp(−ΔH/RT)_per_s": 18.2}}}, "species": [{"species": "GaHMe2", "name": "hydridodimethylgallium", "formula": "C2H7Ga", "spin": "singlet", "starts_relaxed": {"by the learned potential": 16, "by DFT, until clearly higher": 1}, "in_PBE0-D3(BJ)": {"bonds_to_the_centre": [{"ligand": "H", "count": 1, "distances_Å": {"Ga–H": 1.565}, "bond_order": 0.92, "relaxed_force_constant_N_per_m": 216, "ligand's_intrinsic_charge_e": -0.18}, {"ligand": "Me", "count": 2, "distances_Å": {"Ga–C": 1.959}, "bond_order": 0.9, "relaxed_force_constant_N_per_m": 232, "ligand's_intrinsic_charge_e": -0.31}], "angles_degrees": {"C–Ga–C": [121], "C–Ga–H": [119, 121]}, "centre's_charge_e": {"intrinsic": 0.8, "Bader": 1.27}, "dipole_moment_D": 0.6, "highest_filled_level_eV": -7.66, "orbital_gap_eV": 6.71, "zero_point_energy_kJ_per_mol": 203.4, "entropy_at_298_K_J_per_mol_K": 322, "strongest_harmonic_infrared_bands_[cm⁻¹,km/mol]": [[562, 59], [742, 66], [774, 87], [785, 68], [1936, 252]], "atoms_Å": "Ga 0.000 0.000 0.000; H -0.728 -0.701 -1.194; C -0.980 1.199 1.199; H -0.917 0.829 2.226; H -0.518 2.190 1.194; H -2.031 1.305 0.932; C 1.911 -0.339 0.271; H 2.302 0.150 1.163; H 2.475 0.019 -0.595; H 2.100 -1.412 0.346"}}, {"species": "GaHMe", "name": "hydrido(methyl)gallium", "formula": "CH4Ga", "spin": "doublet", "⟨S²⟩_in_ωB97M-V": 0.752, "starts_relaxed": {"by the learned potential": 24, "by DFT, until clearly higher": 3}, "in_PBE0-D3(BJ)": {"bonds_to_the_centre": [{"ligand": "H", "count": 1, "distances_Å": {"Ga–H": 1.59}, "bond_order": 0.93, "relaxed_force_constant_N_per_m": 186, "ligand's_intrinsic_charge_e": -0.16}, {"ligand": "Me", "count": 1, "distances_Å": {"Ga–C": 1.979}, "bond_order": 0.94, "relaxed_force_constant_N_per_m": 201, "ligand's_intrinsic_charge_e": -0.28}], "angles_degrees": {"C–Ga–H": [120]}, "centre's_charge_e": {"intrinsic": 0.43, "Bader": 0.78}, "centre's_intrinsic_spin_population": 0.8, "dipole_moment_D": 0.75, "highest_filled_level_eV": -5.21, "orbital_gap_eV": 3.11, "zero_point_energy_kJ_per_mol": 105.5, "entropy_at_298_K_J_per_mol_K": 281, "strongest_harmonic_infrared_bands_[cm⁻¹,km/mol]": [[470, 34], [533, 30], [775, 64], [1793, 300], [3120, 10]], "atoms_Å": "Ga 0.000 0.000 0.000; H -0.397 1.493 0.377; C 0.918 -1.139 1.333; H 0.283 -1.217 2.220; H 1.138 -2.137 0.959; H 1.850 -0.649 1.626"}}, {"species": "Me", "name": "methyl radical", "formula": "CH3", "smiles": "[CH3]", "spin": "doublet", "⟨S²⟩_in_ωB97M-V": 0.753}], "run_times": ["search over shapes, conformers and spins, with the learned potential OrbMol-v2, 3 runs (4 to 10 atoms): 14 to 25 s each on 4 vCPUs (AMD EPYC, Intel Xeon).", "PBE0-D3(BJ) relaxations and vibrations, in the DFT code, 3 runs (4 to 10 atoms): 14 to 74 s each on 4 vCPUs (AMD EPYC, Intel Xeon).", "single points in four functionals, with PBE0's charges and bond orders, in the DFT code, 3 runs (4 to 10 atoms): 15 to 63 s each on 4 vCPUs (AMD EPYC).", "CCSD(T) in a triple-zeta basis, and MP2 in a quadruple-zeta one, in the DFT code, 2 runs (6 to 10 atoms): 20 to 27 s each on 8 vCPUs (AMD EPYC, Intel Xeon).", "CCSD(T) in a triple-zeta basis, and MP2 in a quadruple-zeta one, in the DFT code (4 atoms): 4 s on 4 vCPUs (AMD EPYC).", "PBE0-D3(BJ) single points of the two unrelaxed fragments, in the DFT code (6 atoms): 7 s on 4 vCPUs (AMD EPYC)."]}